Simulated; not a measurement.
{"formula": "Ba3Pt2Sb4", "space_group": "C2/m", "property": "plasma frequency and Fermi velocity", "method": {"name": "r²SCAN+rVV10", "program": "The DFT code and BoltzTraP2 26.3.1", "known_error": "In our tests on 28 metals, its plasma frequencies missed the measured ones by 13% in the median and were mostly too high, most of all in the magnets Fe and FeSn, at 1.7 and 2.6 times the measured."}, "notes": ["BoltzTraP2 interpolated the bands from 224 irreducible k-points. The sums over the Fermi surface are at 300 K, without spin–orbit coupling. The plasma frequency is Drude's, unscreened. All electrons are taken to have one mean free path λ, which isn't calculated. Correlations that make electrons heavier are left out."], "structure": {"cell": {"a": 12.614, "b": 4.781, "c": 9.571, "beta": 110.67}, "sites": [["Ba", "2a", 0, 0, 0], ["Ba", "4i", 0.3888, 0, 0.3228], ["Pt", "4i", 0.3179, 0, 0.6673], ["Sb", "4i", 0.1303, 0, 0.4066], ["Sb", "4i", 0.282, 0, 0.9241]], "relaxed_in": "r²SCAN+rVV10", "starting_structure": "a calculated one from the Alexandria database"}, "values": {"plasma_frequency_eV": 2.28, "rms_fermi_velocity_1e5_m_per_s": 4.05, "resistivity_times_mean_free_path_1e-16_ohm_m2": 40.5, "lowest_plasma_frequency_eV": 1.67, "highest_plasma_frequency_eV": 2.88, "resistivity_times_mean_free_path_along_best_axis_1e-16_ohm_m2": 26.1, "resistivity_times_mean_free_path_along_worst_axis_1e-16_ohm_m2": 72.0}, "ground_state": {"method": "r²SCAN+rVV10", "program": "dft", "energy_above_hull_meV_per_atom": 61, "magnetic_order": "none"}, "notes_on_the_results": {"notes": ["The plasma frequency is 2.88 eV along b, 2.11 at 6° from c and 1.67 at 6° from the normal to the bc plane, with a root mean square of 2.28. On their own k-mesh, these sums have 0.36 states per eV and atom at the Fermi level.", "The resistivity times λ is 26.1 × 10⁻¹⁶ Ω m² along b, 45.7 at 2° from c and 72.0 at 2° from the normal to the bc plane, with a harmonic mean of 40.5.", "The remaining notes are on the crystal's structure and ground state.", "Another structure of this formula, one from Alexandria in space group C2/m too but with its atoms arranged differently, lies 42 meV per atom below the crystal."]}, "run_times": {"this_property": ["r²SCAN+rVV10 single point with band energies, 3 runs (9 atoms, 192 k-points): from 11 s (bands at 86 k-points) to 26 s (bands at 320 k-points) on 16 vCPUs (Intel Xeon), summing to 54 s.", "BoltzTraP2, band interpolation and Boltzmann transport, 2 runs (9 atoms, 5 bands): 2 s (86 irreducible k-points) and 2 s (224 irreducible k-points) on 4 vCPUs (AMD EPYC).", "Together these used 15 vCPU-minutes."]}}